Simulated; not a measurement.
{"formula": "Cs2AlBS4", "space_group": "Fddd", "property": "Bader charges", "method": {"name": "r²SCAN+rVV10, with Bader's analysis of the density", "program": "our DFT code", "known_error": "In our tests on over 100 crystals, our DFT code's and VASP's mean charges of an element differed by 0.01 e in the median, and by about 0.3 e at most, in perchlorates, where our DFT code's match a calculation with all the electrons."}, "notes": ["A Bader charge is not an oxidation state: in a salt it's usually smaller, and in an alloy it also counts how the atoms share the space.", "Our own script averages the atoms' charges, and gives any maximum of the density on a bond between two like atoms of a non-metal or metalloid to those atoms.", "The remaining notes are on the crystal's structure and ground state.", "The gap in r²SCAN+rVV10 is typically 20 to 30% too narrow, by our tests."], "values": {"mean_charges_e": {"Cs": 0.83, "Al": 2.34, "B": 1.53, "S": -1.39}, "mean_basin_volumes_Å3": {"Cs": 38.4, "Al": 5.0, "B": 4.2, "S": 34.3}}, "structure": {"origin_choice": 2, "cell": {"a": 5.498, "b": 13.357, "c": 24.319}, "sites": [["Cs", "16g", 0.125, 0.125, 0.3007], ["Al", "8a", 0.125, 0.125, 0.125], ["B", "8b", 0.125, 0.125, 0.625], ["S", "32h", 0.0896, 0.2924, 0.8286]], "relaxed_in": "r²SCAN+rVV10", "starting_structure": "a calculated one from the Alexandria database"}, "ground_state": {"method": "r²SCAN+rVV10", "program": "our DFT code", "energy_above_hull_meV_per_atom": 48, "magnetic_order": "none"}, "run_times": {"this_property": ["Our DFT code, r²SCAN+rVV10 single point with Bader charges (16 atoms, 80 k-points): 69 s on 4 vCPUs (Intel Xeon)."]}}